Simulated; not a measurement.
{"formula": "La2Co3As4", "space_group": "P-4m2", "property": "magnetic ground state among collinear orders", "method": {"name": "r²SCAN", "program": "dft", "known_error": "On metals of V to Ni other than oxides and halides in our tests, it told rightly whether a magnet has a net moment or is an antiferromagnet in 82 of 96, made strong magnets' net moments 14% too large on average, and gave moments to 13 of 22 that have no magnetic order. Its competing phases and elements may have used any of our builds. Put on one zero, their energies agreed within 0.13 meV per atom in nine of ten, but about one magnetic run in fifty ended in another state."}, "notes": ["The moments are spins alone, and a site's is that within a sphere whose radius is about 0.4 of its atom's shortest bond.", "A label such as Co1 counts that element's sites, in the structure's order.", "The polarisation is averaged over about 0.1 eV.", "Moments that are too large can reverse the polarisation's sign, as they do in iron.", "r²SCAN puts the magnetic metals Cr, Fe and Co too low in energy beside many of their compounds, so one that has been made can seem unstable, most of all where that element is among its competing phases.", "In our tests r²SCAN made most magnetic metals' net moments too large, a few by over half. A weak moment can be several times too large, and even a large one may not be real."], "caution": "Some of these results are doubtful; see the notes after them.", "structure": {"cell": {"a": 4.118, "c": 9.863}, "sites": [["La", "2g", 0, 0.5, 0.2615], ["Co", "1a", 0, 0, 0], ["Co", "1b", 0.5, 0.5, 0], ["Co", "1c", 0.5, 0.5, 0.5], ["As", "2g", 0, 0.5, 0.6056], ["As", "2g", 0, 0.5, 0.8872]], "relaxed_in": "r²SCAN", "starting_structure": "a calculated one, made by putting other elements into a structure from the Materials Project or the Crystallography Open Database and relaxing it with the learned potential PET-OMat"}, "values": {"magnetic_order": "ferrimagnetic", "kind_of_order_is_decided_in_this_method": false, "net_moment_μB_per_formula_unit": 0.89, "magnetisation_T": 0.062, "site_moments_μB": {"Co1": 1.0, "Co2": 0.97, "Co3": -0.84}, "spin_polarisation_at_fermi_level_percent": 5, "list_of_orders": [{"order": "the ground state's order (spins opposed in none of the Co1–Co2 pairs at 2.91 Å and all of the Co2–Co3 pairs at 4.93 Å)", "energy_meV_per_magnetic_atom": -8.6}, {"order": "spins opposed in none of the Co1–Co2 pairs at 2.91 Å and half of the Co2–Co3 pairs at 4.93 Å", "energy_meV_per_magnetic_atom": -5.5}, {"order": "parallel spins", "energy_meV_per_magnetic_atom": 0}]}, "ground_state": {"method": "r²SCAN", "program": "dft", "energy_above_hull_meV_per_atom": 93}, "notes_on_the_results": {"notes": ["By their coarse meshes of k-points, the list's energies can be several meV off.", "The magnetic order is undecided, since the lowest states are too close to rank with confidence. One of them has opposed spins and no net moment, and the values are for another. Spins are parallel out to 4.12 Å, and opposed in all of the Co2–Co3 pairs at 4.93 Å and in all of the Co1–Co3 pairs at 5.73 Å.", "This is the lowest state found from 14 collinear starts. The list's distances and energies, per Co, are from rougher runs with fewer k-points, on the structure relaxed from parallel spins. With the full k-points, and relaxed only where that promised a gain, this state lies 6.7 meV per Co below parallel spins. Relaxing this order promised next to no gain, so its structure is the one to which the parallel start relaxed. The list leaves out further states, from +50 up."]}}